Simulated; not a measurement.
{"formula": "Mg4Ag3In", "space_group": "P4/mmm", "property": "relaxed structure and formation energy", "method": {"name": "r²SCAN", "program": "dft", "known_error": "On alloys and other crystals with few anions or none in our tests, it missed measured formation enthalpies by 0.05 eV per atom and volumes by 1.5% on average. Its competing phases and elements may have used any of our builds. Put on one zero, their energies agreed within 0.13 meV per atom in nine of ten, but about one magnetic run in fifty ended in another state."}, "notes": ["A learned potential took the relaxation's first steps, and DFT finished it. No distortion of lower symmetry was looked for, except any that an order of spins or orbitals brings, so the crystal may be unstable against one.", "The hull is built from a list of measured and predicted phases of these elements, in the same method. Most of those were relaxed by a learned potential and then loosely by DFT, which in a few left the potential's cell as it was.", "In our tests the cohesive energies of 22 transition metals missed by 0.4 eV per atom on average, and a compound carries its elements' errors in proportion.", "The states at the Fermi level are averaged over about 0.1 eV.", "A label such as Ag1 counts that element's sites, in the structure's order.", "The formation energy is relative to hcp Mg, fcc Ag and tetragonal In.", "Our list of phases has no other structure of this formula, so none was compared."], "values": {"formation_energy_eV_per_atom": -0.182, "energy_above_hull_meV_per_atom": 10, "cohesive_energy_eV_per_atom": 2.41, "band_gap_eV": 0.0, "states_at_fermi_level_per_eV_per_atom": 0.27, "unenhanced_sommerfeld_coefficient_mJ_per_K2_per_mol_of_atoms": 0.63, "density_g_per_cm3": 5.84, "volume_Å3_per_atom": 19.04, "magnetic_order": "none", "dimensions_of_bonding": 3, "is_polar": false, "nearest_neighbours_Å": {"Mg–Ag": 2.86, "Mg–In": 2.97}, "neighbours": {"Mg": "6 Ag (4 at 2.86 and 2 at 2.97 Å), 2 In at 2.97 Å and 5 Mg (1 at 3.25 and 4 at 3.33 Å)", "Ag1": "8 Mg at 2.86 Å and 6 Ag (4 at 3.33 and 2 at 3.44 Å)", "Ag2": "8 Mg at 2.97 Å, 4 In at 3.33 Å and 2 Ag at 3.44 Å", "Ag3": "8 Mg at 2.86 Å, 4 Ag at 3.33 Å and 2 In at 3.44 Å", "In": "8 Mg at 2.97 Å and 6 Ag (4 at 3.33 and 2 at 3.44 Å)"}, "lowest_mixture_of_other_formulas": [{"formula": "MgAg", "space_group": "Pm-3m", "share_of_atoms": 0.75, "formation_energy_eV_per_atom": -0.211, "structure_is_from": "the Materials Project"}, {"formula": "MgIn", "space_group": "P4/mmm", "share_of_atoms": 0.25, "formation_energy_eV_per_atom": -0.136, "structure_is_from": "the Materials Project"}], "energy_above_that_mixture_meV_per_atom": 10}, "structure": {"cell": {"a": 4.703, "c": 6.884}, "sites": [["Mg", "4i", 0, 0.5, 0.2361], ["Ag", "1a", 0, 0, 0], ["Ag", "1b", 0, 0, 0.5], ["Ag", "1c", 0.5, 0.5, 0], ["In", "1d", 0.5, 0.5, 0.5]], "relaxed_in": "r²SCAN", "before_relaxation": {"source": "a calculated one from the Alexandria database", "space_group": "P4/mmm", "cell": {"a": 4.728, "c": 6.997}, "sites": [["Mg", "4i", 0, 0.5, 0.2344], ["Ag", "1a", 0, 0, 0], ["Ag", "1b", 0, 0, 0.5], ["Ag", "1c", 0.5, 0.5, 0], ["In", "1d", 0.5, 0.5, 0.5]]}}, "notes_on_the_results": {"notes": ["The relaxed crystal is itself among the listed phases, one from Alexandria.", "No lower state came from starting with parallel spins."]}, "run_times": {"relaxation_and_ground_state": ["The learned potential PET-MAD, first guess at the structure, which DFT may not use (8 atoms): 18 s on 4 vCPUs (AMD EPYC).", "r²SCAN single point, 5 runs (8 atoms): from 9 s (216 k-points, light settings) to 16 s (576 k-points) on 4 vCPUs (AMD EPYC), summing to 55 s.", "r²SCAN relaxation (8 atoms, 256 k-points, 6 steps): 19 s on 4 vCPUs (AMD EPYC).", "r²SCAN relaxation (8 atoms, 576 k-points, 5 steps): 11 s on 16 vCPUs (AMD EPYC).", "r²SCAN single point with band energies (8 atoms, 294 k-points, bands at 157 k-points): 16 s on 4 vCPUs (AMD EPYC).", "Together these used 10 vCPU-minutes."]}}